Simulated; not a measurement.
{"formula": "Ta4GeC2S", "space_group": "P-6m2", "property": "orbital make-up of the electronic states", "method": {"name": "r²SCAN, with Löwdin's projections of the states", "program": "our DFT code", "known_error": "In our tests on 61 crystals, our DFT code and VASP agreed within 0.05 eV on a centre and 1 point on a share nine times in ten, but another choice of orbitals often changes a share by 10 to 60% of itself, and typically moves a centre by 0.1 eV, or by 0.3 for an early metal's d and 0.7 for a metal's p."}, "notes": ["Our DFT code projects the states on free atoms' orbitals, made orthogonal by Löwdin's method, and our own script averages over energy, so counts and shares are approximate.", "A shell's centre is the mean energy of the middle 80% of its filled states, over all its element's atoms, and its marks are the means around their 10% and 90% points. Its count includes its share of the bonds, so a formally empty shell has one too.", "Energies are from the Fermi level, and states are counted down to −17 eV. A shell may have gaps between its marks, so its centre is a mean and needn't be a level. Weight in a distant band can pull a mark far out, and the centre too.", "Densities of states are of both spins, and are converged to about 5%, except beside narrow peaks and in dips. Those at the Fermi level are averaged over about 0.1 eV, so beside a steep edge they take in its tail.", "The rest of the states lies in shells that aren't named, such as most elements' outer s, or in no orbital, as between the atoms. Most metals' empty p shells aren't projected on, so their neighbours' counts and shares take in part of that weight.", "These states are calculated without spin–orbit coupling, which would split Ta 5d."], "structure": {"cell": {"a": 3.294, "c": 11.817}, "sites": [["Ta", "2g", 0, 0, 0.3494], ["Ta", "2h", "1/3", "2/3", 0.162], ["Ge", "1a", 0, 0, 0], ["C", "2i", "2/3", "1/3", 0.2564], ["S", "1d", "1/3", "2/3", 0.5]], "relaxed_in": "r²SCAN", "starting_structure": "a calculated one from the Open Quantum Materials Database"}, "values": {"filled_shells": {"Ta 5d": {"electrons_per_atom": 3.9, "centre_eV": -4.27, "lower_mark_eV": -9.9, "upper_mark_eV": -0.9}, "Ge 4s": {"electrons_per_atom": 1.4, "centre_eV": -9.34, "lower_mark_eV": -11.0, "upper_mark_eV": -5.6}, "Ge 4p": {"electrons_per_atom": 2.9, "centre_eV": -3.49, "lower_mark_eV": -7.2, "upper_mark_eV": -1.0}, "C 2p": {"electrons_per_atom": 3.3, "centre_eV": -5.51, "lower_mark_eV": -7.3, "upper_mark_eV": -3.7}, "S 3p": {"electrons_per_atom": 4.5, "centre_eV": -6.48, "lower_mark_eV": -8.5, "upper_mark_eV": -4.0}}, "states_at_the_fermi_level_per_eV_per_atom": 0.38, "mean_states_per_eV_per_atom_in_ranges_from_the_fermi_level": {"−1.5 to 0 eV": 0.33, "−0.3 to 0 eV": 0.31, "0 to 0.3 eV": 0.48, "0 to 1.5 eV": 0.5}, "shares_at_the_fermi_level_percent": {"Ta 5d": 76, "Ge 4p": 9, "C 2p": 5, "S 3p": 4, "Ge 4s": 1, "the rest": 5}, "states_at_the_fermi_level_per_eV_per_atom_of_its_element": {"Ta 5d": 0.58, "Ge 4s": 0.02, "Ge 4p": 0.27, "C 2p": 0.083, "S 3p": 0.12}}, "ground_state": {"method": "r²SCAN", "program": "our DFT code", "energy_above_hull_meV_per_atom": 71, "magnetic_order": "none"}, "notes_on_the_results": {"notes": ["Within 1.5 eV of the Fermi level the density of states, per eV and atom and averaged over about 0.1 eV, is highest (0.72) at the upper end of that range. Within 1.5 eV of the Fermi level it is lowest (0.25) at −0.50 eV."]}, "run_times": {"this_property": ["Our DFT code, r²SCAN single point with density of states (8 atoms, 432 k-points, 3,174-point k-mesh for the density of states): 52 s on 4 vCPUs (AMD EPYC)."]}}